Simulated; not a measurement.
{"formula": "Tl3Pu2O7", "space_group": "Cmmm", "property": "orbital make-up of the electronic states", "method": {"name": "r²SCAN+rVV10, with Löwdin's projections of the states", "program": "our DFT code", "known_error": "In our tests on 61 crystals, our DFT code and VASP agreed within 0.05 eV on a centre and 1 point on a share nine times in ten, but another choice of orbitals often changes a share by 10 to 60% of itself, and typically moves a centre by 0.1 eV, or by 0.3 for an early metal's d and 0.7 for a metal's p."}, "notes": ["Our DFT code projects the states on free atoms' orbitals, made orthogonal by Löwdin's method, and our own script averages over energy, so counts and shares are approximate.", "A shell's centre is the mean energy of the middle 80% of its filled states, over all its element's atoms, and its marks are the means around their 10% and 90% points. Its count includes its share of the bonds, so a formally empty shell has one too.", "What a shell has below the lowest energy that is counted, as in the 2s bands of N, O and F, is left out, so its count can be short.", "Energies are from the Fermi level, and states are counted down to −12 eV, or −17 for Tl 6s. A shell may have gaps between its marks, so its centre is a mean and needn't be a level. Weight in a distant band can pull a mark far out, and the centre too.", "In reality the 5f states of Pu are much changed by spin–orbit coupling and by correlation, which are left out, so their figures are only a rough guide.", "Densities of states are of both spins, and are converged to about 5%, except beside narrow peaks and in dips. Those at the Fermi level are averaged over about 0.1 eV, so beside a steep edge they take in its tail.", "The rest of the states lies in shells that aren't named, such as most elements' outer s, or in no orbital, as between the atoms. Most metals' empty p shells aren't projected on, so their neighbours' counts and shares take in part of that weight.", "The d shell of Pu is wide enough to take in part of the neighbours' states, so its weight in the filled states and at the Fermi level can be too high.", "These states are calculated without spin–orbit coupling, which would split Tl 6p.", "The remaining notes are on the crystal's structure and ground state.", "A partly filled 5f shell has several states in r²SCAN, and a calculation can end in one that is up to 0.1 eV per atom above the lowest, with another gap and another ranking of the magnetic orders.", "r²SCAN+rVV10 can give a metal moments that are too large, or that the real one lacks, and can choose the wrong order."], "caution": "The crystal's structure or ground state is in some doubt; see the notes after the results.", "structure": {"cell": {"a": 4.342, "b": 21.432, "c": 4.316}, "sites": [["Tl", "2a", 0, 0, 0], ["Tl", "4i", 0, 0.1885, 0], ["Pu", "4j", 0, 0.4022, 0.5], ["O", "2c", 0.5, 0, 0.5], ["O", "4i", 0, 0.402, 0], ["O", "4j", 0, 0.0977, 0.5], ["O", "4j", 0, 0.3144, 0.5]], "relaxed_in": "r²SCAN+rVV10", "starting_structure": "a calculated one from the Alexandria database"}, "values": {"filled_shells": {"Tl 6s": {"electrons_per_atom": 1.7, "centre_eV": -3.81, "lower_mark_eV": -6.3, "upper_mark_eV": -1.3}, "Tl 6p": {"electrons_per_atom": 0.5, "centre_eV": -3.76, "lower_mark_eV": -5.9, "upper_mark_eV": -1.9}, "Pu 6d": {"electrons_per_atom": 1.7, "centre_eV": -4.84, "lower_mark_eV": -6.3, "upper_mark_eV": -3.0}, "Pu 5f": {"electrons_per_atom": 4.8, "centre_eV": -2.06, "lower_mark_eV": -4.0, "upper_mark_eV": -0.4}, "O 2p": {"electrons_per_atom": 4.5, "centre_eV": -3.26, "lower_mark_eV": -5.2, "upper_mark_eV": -1.7}}, "states_at_the_fermi_level_per_eV_per_atom": 0.3, "mean_states_per_eV_per_atom_in_ranges_from_the_fermi_level": {"−1.5 to 0 eV": 0.39, "−0.3 to 0 eV": 0.31, "0 to 0.3 eV": 0.21, "0 to 1.5 eV": 0.33}, "shares_at_the_fermi_level_percent": {"Pu 5f": 67, "O 2p": 27, "Pu 6d": 2, "Tl 6p": 1, "the rest": 3}, "states_at_the_fermi_level_per_eV_per_atom_of_its_element": {"Tl 6s": 0.005, "Tl 6p": 0.007, "Pu 6d": 0.028, "Pu 5f": 1.21, "O 2p": 0.14}}, "ground_state": {"method": "r²SCAN+rVV10", "program": "our DFT code", "energy_above_hull_meV_per_atom": 156, "magnetic_order": "antiferromagnetic"}, "notes_on_the_results": {"notes": ["Within 1.5 eV of the Fermi level the density of states, per eV and atom and averaged over about 0.1 eV, is highest (0.93) at −1.00 eV. It stays above half of that from −1.13 to −0.88 eV. Within 1.5 eV of the Fermi level it is lowest (0.17) at +0.25 eV.", "The remaining notes are on the crystal's structure and ground state.", "The crystal's strongest bonds, judged by their lengths, formed layers before its relaxation, and now form a three-dimensional network.", "The ground state's moments on plutonium are the spins alone, without the orbital moments that spin–orbit coupling brings. The real moments on plutonium, and their order, may be quite different, or they may vanish.", "r²SCAN puts the filled 5f levels of plutonium too high and the empty ones too low, which can close a gap. Such salts are usually insulators, so the real crystal may well have a gap."]}, "run_times": {"this_property": ["Our DFT code, r²SCAN+rVV10 single point with density of states (12 atoms, 8×8×8 k-mesh, 3,840-point k-mesh for the density of states, spin-polarised): 8.3 min on 16 vCPUs (Intel Xeon)."]}}